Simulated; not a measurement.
{"material": "amorphous SiO₂/largely crystalline HfO₂ with an oxide layer of 75% Pb and 25% Th", "family": "dipole layers between amorphous silica and largely crystalline hafnia", "design": {"dopant": "Pb", "codopant": "Th", "share": 25}, "added_cations_1e14_per_cm2": {"Pb": 5.44, "Th": 1.81}, "method": "Learned potentials made this structure. NEP89 quenched the two films, and PET-MAD relaxed them, and then, with every mass set to 25 u, melted the middle of the stack at 5000 K, held it at 3200 K for 4.5 ps, cooled it to 1400 K in 9 ps and then to 100 K, and relaxed it. r²SCAN at 500 eV (PAW, Γ point, dipole correction) then relaxed it for up to 12 steps, towards 0.12 eV/Å. Atoms tagged 0 stayed where the potentials put them, and those tagged 2 moved as one body. The undoped stacks' and crystalline oxides' values were calculated beforehand in the DFT code, with the same PAW files. A threshold shift is the vacuum step of a blank, which is the same stack with a layer of HfO₂, less this stack's.", "check_against_measurements": "This method missed its check: for six elements, differences between mean shifts were 0.32 V off, where 0.25 was allowed and predicting no change gives 0.44. That supports a large change's direction, and not its size. The other quantities are unchecked. No measured shift was compared for Pb. No measured shift was compared for Th.", "limits": "There is no silicon channel, gate metal or fixed charge, and the layer was put at the interface by hand. The potentials have no explicit long-range electrostatics. PET-MAD's energies favour large dipoles more than r²SCAN's do, so it probably exaggerates differences between layers. The slab's free faces can set its gap. The melt's height is fixed by an assumed volume for each oxide, which the added thickness mostly repeats.", "note": "This is one small glass. Its step scatters from glass to glass by 0.6 to 1.2 V, depending on the layer, so only the mean of many is a prediction. A state's shares are as the DFT code divides it among the atoms, and another division would give other shares.", "zero_of_the_shifts": "The blank only adds HfO₂ to HfO₂, which should shift nothing, yet its vacuum step lies 0.26 ± 0.05 V from that of the stack with no layer, for an unknown cause. So the zero of these shifts is unsure by about that much, and those from the blank were mostly more negative than the measured ones.", "threshold_shift_of_all_cells_V": {"mean": -0.705, "standard_error": 0.078, "cells": 128, "mean_from_the_stack_with_no_layer": -0.44}, "r2SCAN": {"vacuum_step_hafnia_less_silica_eV": -0.38, "slab_gap_eV": 3.51, "highest_filled_state_shares": {"Si": 0.01, "O": 0.72, "Hf": 0.02, "Pb": 0.23, "Th": 0.03}, "lowest_empty_state_shares": {"Si": 0.01, "O": 0.42, "Hf": 0.04, "Pb": 0.52, "Th": 0.02}, "threshold_shift_V": -1.398, "largest_force_left_eV_per_angstrom": 0.064, "dopants": {"Pb": {"effective_coordination_number": 3.42, "oxygen_bond_angstrom": 2.315, "share_of_its_oxygens_on_Si": 0.19, "share_of_its_oxygens_on_Hf": 0.75}, "Th": {"effective_coordination_number": 6.16, "oxygen_bond_angstrom": 2.342, "share_of_its_oxygens_on_Si": 0.18, "share_of_its_oxygens_on_Hf": 0.64}}, "Si_O_Si_bridges": 45, "oxygens_on_one_Si": 6, "O_O_bonds": 0}, "structure_from_the_learned_potentials": {"cell_angstrom": [10.5, 10.5, 30.0], "elements": "Si O O Si O O O O O O O O O O Si O O O O Si O Si O Si O O O Si O O Si O Si Si O O O O O Si O O Si Si Si Si Si O O O O O O Si Si O O O Si Si Si Si O O O O O O Si Si O O O O O Hf O O Hf Hf O O O Hf Hf O Hf O Hf O O Hf O O O O O O O O O O Hf Hf O Hf O Hf Hf Hf O O Hf O O O O O O O O Hf O O O O O O Hf O O Hf O Hf Hf O Hf O Hf Hf Hf O O O O O Pb O O Th Pb Pb O Pb O O Pb O O O Th Pb", "tags": "011000001100101101111111010100100110011011101011111001101100001100000110122221121212221222111222221221211121111121112211121121211222111122212122111111111111111111", "positions_angstrom": [[5.218, 5.362, 8.144], [1.423, 6.464, 11.734], [7.882, 3.929, 9.37], [4.324, 3.213, 6.255], [1.137, 1.319, 6.071], [6.629, 0.207, 6.273], [0.399, 10.289, 8.225], [4.559, 6.758, 7.585], [1.55, 4.511, 9.811], [2.469, 1.211, 12.626], [2.836, 3.386, 5.613], [2.194, 7.564, 6.801], [1.086, 8.397, 9.984], [7.838, 1.337, 8.39], [1.104, 3.018, 9.329], [7.733, 6.557, 9.572], [4.456, 1.588, 6.384], [9.152, 9.117, 10.124], [7.35, 7.886, 16.828], [8.778, 1.36, 12.37], [5.336, 5.636, 9.712], [4.646, 9.586, 9.537], [4.213, 10.409, 10.868], [7.088, 6.818, 13.109], [0.028, 6.51, 5.652], [7.427, 3.714, 17.188], [10.154, 7.907, 7.806], [1.355, 8.104, 11.555], [5.563, 3.87, 5.379], [4.366, 4.037, 7.677], [1.285, 2.143, 11.982], [4.326, 9.26, 6.432], [7.028, 4.199, 6.081], [8.759, 5.312, 9.204], [0.073, 8.708, 12.345], [3.38, 8.829, 8.797], [7.637, 2.713, 6.289], [5.753, 8.391, 9.862], [4.437, 10.374, 13.556], [1.472, 2.885, 6.349], [4.851, 8.517, 16.274], [8.274, 7.683, 12.383], [6.259, 6.88, 10.251], [0.607, 7.782, 6.482], [0.804, 5.083, 11.127], [0.201, 0.11, 6.604], [9.075, 8.933, 11.771], [6.485, 7.729, 14.336], [10.394, 1.483, 12.477], [8.228, 1.891, 10.938], [2.598, 8.931, 12.183], [1.792, 2.91, 7.941], [9.182, 0.542, 6.292], [6.039, 7.48, 15.921], [8.471, 2.416, 9.432], [9.522, 5.233, 7.702], [7.474, 5.362, 13.664], [1.615, 1.943, 10.412], [10.381, 8.952, 9.038], [7.81, 1.194, 6.789], [5.103, 0.162, 6.825], [3.623, 8.076, 7.371], [10.038, 2.669, 9.135], [8.442, 10.267, 12.435], [5.194, 0.178, 8.433], [0.514, 9.245, 5.768], [6.644, 5.122, 7.376], [0.252, 3.848, 5.876], [9.777, 5.136, 6.115], [3.426, 10.36, 12.313], [1.023, 3.795, 12.187], [8.309, 4.967, 5.393], [8.936, 4.744, 19.088], [5.483, 8.508, 22.796], [5.485, 5.789, 22.612], [1.987, 7.044, 24.194], [1.986, 5.79, 22.612], [8.921, 9.908, 18.99], [9.027, 6.123, 20.566], [5.481, 1.788, 24.185], [7.205, 9.846, 20.93], [3.732, 0.495, 24.55], [1.841, 7.39, 18.703], [7.232, 9.626, 23.082], [0.234, 4.381, 23.1], [1.981, 3.263, 22.803], [0.171, 8.676, 19.085], [7.23, 2.936, 24.62], [8.98, 1.788, 24.188], [8.983, 3.267, 22.807], [5.621, 2.735, 15.248], [3.719, 3.368, 19.306], [7.186, 4.633, 20.948], [7.232, 8.19, 24.616], [1.977, 0.54, 22.599], [8.987, 5.794, 22.618], [8.98, 0.541, 22.599], [1.985, 8.51, 22.796], [0.214, 4.664, 20.943], [0.231, 2.935, 24.621], [5.482, 0.537, 22.598], [3.806, 4.642, 20.928], [3.733, 4.378, 23.092], [1.962, 0.802, 20.517], [1.782, 10.079, 18.899], [5.481, 6.075, 20.451], [3.735, 8.192, 24.615], [1.993, 6.182, 20.502], [7.26, 3.352, 19.343], [0.211, 3.426, 19.279], [3.599, 3.72, 17.193], [7.461, 0.251, 16.026], [5.484, 7.042, 24.195], [3.739, 7.172, 20.544], [5.753, 10.006, 18.816], [3.758, 9.919, 20.788], [7.23, 0.494, 24.555], [3.737, 5.747, 24.567], [3.58, 0.239, 16.956], [0.154, 9.105, 17.046], [3.741, 1.901, 20.698], [3.734, 9.627, 23.078], [0.21, 4.001, 17.224], [7.241, 1.875, 20.726], [7.234, 5.747, 24.572], [9.804, 5.364, 10.503], [8.984, 8.513, 22.804], [0.223, 9.888, 20.908], [8.998, 0.755, 20.479], [5.484, 3.262, 22.801], [0.241, 5.748, 24.575], [1.98, 1.788, 24.187], [1.937, 2.221, 18.912], [5.502, 0.741, 20.431], [7.286, 8.583, 19.2], [7.267, 7.187, 20.725], [0.235, 9.628, 23.08], [0.229, 0.494, 24.556], [8.986, 7.045, 24.2], [5.482, 4.106, 16.719], [7.233, 4.381, 23.097], [5.562, 5.926, 16.029], [3.731, 2.936, 24.616], [0.238, 8.191, 24.614], [5.624, 7.385, 18.846], [6.06, 6.681, 11.849], [8.982, 9.009, 15.602], [9.025, 7.35, 18.835], [2.017, 4.752, 19.073], [5.253, 0.303, 15.6], [8.942, 5.578, 17.008], [6.304, 3.537, 13.095], [8.044, 2.16, 13.554], [1.986, 5.304, 16.885], [5.501, 2.249, 18.848], [5.515, 4.708, 18.87], [8.675, 2.115, 16.041], [0.218, 1.921, 20.732], [0.248, 7.229, 20.702], [9.007, 2.204, 18.89], [3.8, 8.738, 18.64], [1.465, 0.739, 16.965]]}, "structure_after_r2SCAN": {"cell_angstrom": [10.5, 10.5, 30.0], "elements": "Si O O Si O O O O O O O O O O Si O O O O Si O Si O Si O O O Si O O Si O Si Si O O O O O Si O O Si Si Si Si Si O O O O O O Si Si O O O Si Si Si Si O O O O O O Si Si O O O O O Hf O O Hf Hf O O O Hf Hf O Hf O Hf O O Hf O O O O O O O O O O Hf Hf O Hf O Hf Hf Hf O O Hf O O O O O O O O Hf O O O O O O Hf O O Hf O Hf Hf O Hf O Hf Hf Hf O O O O O Pb O O Th Pb Pb O Pb O O Pb O O O Th Pb", "tags": "011000001100101101111111010100100110011011101011111001101100001100000110122221121212221222111222221221211121111121112211121121211222111122212122111111111111111111", "positions_angstrom": [[5.218, 5.362, 8.144], [1.409, 6.469, 11.743], [7.875, 3.934, 9.367], [4.324, 3.213, 6.255], [1.137, 1.319, 6.071], [6.629, 0.207, 6.273], [0.399, 10.289, 8.225], [4.559, 6.758, 7.585], [1.546, 4.519, 9.811], [2.462, 1.198, 12.593], [2.836, 3.386, 5.613], [2.194, 7.564, 6.801], [1.084, 8.384, 9.977], [7.838, 1.337, 8.39], [1.093, 3.032, 9.322], [7.739, 6.566, 9.523], [4.456, 1.588, 6.384], [9.153, 9.143, 10.096], [7.232, 7.995, 16.603], [8.771, 1.349, 12.328], [5.34, 5.633, 9.701], [4.648, 9.586, 9.531], [4.213, 10.406, 10.852], [7.117, 6.801, 13.004], [0.028, 6.51, 5.652], [7.359, 3.74, 16.788], [10.154, 7.907, 7.806], [1.361, 8.116, 11.553], [5.563, 3.87, 5.379], [4.366, 4.037, 7.677], [1.276, 2.126, 11.97], [4.326, 9.26, 6.432], [7.028, 4.199, 6.081], [8.758, 5.312, 9.199], [0.078, 8.735, 12.326], [3.38, 8.829, 8.797], [7.637, 2.713, 6.289], [5.766, 8.397, 9.813], [4.478, 10.416, 13.523], [1.472, 2.885, 6.349], [4.738, 8.567, 15.986], [8.309, 7.64, 12.258], [6.268, 6.891, 10.204], [0.607, 7.782, 6.482], [0.8, 5.084, 11.131], [0.201, 0.11, 6.604], [9.083, 8.937, 11.736], [6.506, 7.773, 14.152], [10.387, 1.467, 12.464], [8.258, 1.859, 10.884], [2.611, 8.932, 12.174], [1.792, 2.91, 7.941], [9.182, 0.542, 6.292], [5.944, 7.553, 15.69], [8.478, 2.427, 9.408], [9.522, 5.233, 7.702], [7.5, 5.35, 13.557], [1.581, 1.944, 10.394], [10.381, 8.952, 9.038], [7.81, 1.194, 6.789], [5.103, 0.162, 6.825], [3.623, 8.076, 7.371], [10.034, 2.696, 9.081], [8.43, 10.257, 12.404], [5.194, 0.178, 8.433], [0.514, 9.245, 5.768], [6.644, 5.122, 7.376], [0.252, 3.848, 5.876], [9.777, 5.136, 6.115], [3.452, 10.362, 12.314], [1.025, 3.788, 12.183], [8.309, 4.967, 5.393], [8.851, 4.75, 18.686], [5.391, 8.514, 22.384], [5.392, 5.795, 22.2], [1.894, 7.05, 23.782], [1.893, 5.796, 22.2], [8.832, 9.912, 18.592], [8.931, 6.135, 20.163], [5.389, 1.794, 23.773], [7.094, 9.873, 20.511], [3.639, 0.501, 24.138], [1.732, 7.388, 18.318], [7.14, 9.632, 22.67], [0.141, 4.387, 22.688], [1.888, 3.27, 22.391], [0.071, 8.682, 18.734], [7.137, 2.942, 24.208], [8.888, 1.794, 23.776], [8.89, 3.273, 22.395], [5.508, 2.776, 14.927], [3.612, 3.384, 18.888], [7.097, 4.648, 20.541], [7.14, 8.196, 24.204], [1.884, 0.546, 22.187], [8.895, 5.801, 22.206], [8.887, 0.548, 22.187], [1.893, 8.516, 22.384], [0.138, 4.679, 20.536], [0.138, 2.941, 24.209], [5.389, 0.544, 22.186], [3.706, 4.646, 20.515], [3.64, 4.384, 22.68], [1.868, 0.836, 20.122], [1.66, 10.091, 18.55], [5.384, 6.09, 20.066], [3.642, 8.198, 24.203], [1.889, 6.179, 20.108], [7.176, 3.381, 18.934], [0.13, 3.445, 18.888], [3.505, 3.761, 16.788], [7.474, 0.306, 15.813], [5.392, 7.048, 23.783], [3.626, 7.177, 20.167], [5.664, 10.042, 18.352], [3.683, 9.931, 20.374], [7.137, 0.5, 24.143], [3.644, 5.753, 24.155], [3.424, 0.219, 16.715], [0.118, 9.136, 16.689], [3.672, 1.915, 20.266], [3.642, 9.633, 22.666], [0.117, 4.043, 16.824], [7.134, 1.897, 20.292], [7.142, 5.753, 24.16], [9.799, 5.357, 10.497], [8.892, 8.519, 22.392], [0.11, 9.908, 20.52], [8.898, 0.763, 20.072], [5.391, 3.269, 22.388], [0.149, 5.754, 24.163], [1.887, 1.794, 23.775], [1.838, 2.24, 18.518], [5.417, 0.751, 20.0], [7.188, 8.584, 18.784], [7.18, 7.198, 20.322], [0.142, 9.635, 22.668], [0.136, 0.5, 24.143], [8.894, 7.051, 23.788], [5.402, 4.163, 16.379], [7.14, 4.387, 22.685], [5.478, 6.0, 15.76], [3.638, 2.942, 24.204], [0.146, 8.197, 24.202], [5.502, 7.401, 18.484], [6.053, 6.683, 11.784], [8.889, 9.051, 15.324], [8.952, 7.353, 18.444], [1.926, 4.765, 18.658], [5.257, 0.414, 15.608], [8.882, 5.59, 16.577], [6.296, 3.532, 12.901], [8.02, 2.196, 13.449], [1.892, 5.336, 16.457], [5.41, 2.259, 18.349], [5.432, 4.715, 18.485], [8.77, 2.13, 15.856], [0.118, 1.942, 20.331], [0.152, 7.245, 20.337], [8.926, 2.207, 18.472], [3.658, 8.734, 18.292], [1.337, 0.698, 16.565]]}, "run_times": ["melt and quench of 2 cells with the learned potential PET-MAD, 64 runs (162 atoms): 2,107 to 6,017 s each on 4 vCPUs (AMD EPYC, Intel Xeon).", "r²SCAN relaxation, 128 runs (162 atoms): 150 to 1,161 s each on 16 vCPUs (AMD EPYC, Intel Xeon).", "HSE06 single point, 4 runs (162 atoms): 513 to 1,019 s each on 16 vCPUs (AMD EPYC, Intel Xeon)."]}